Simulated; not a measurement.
{"formula": "WPd9Cu2", "space_group": "P4/mmm", "property": "optical response and colour of a metal", "method": {"name": "r²SCAN", "program": "dft", "known_error": "In our tests on 21 metals, its reflectance near 633 nm missed the measured one by 4 percentage points in the median, but by 19 to 28 in copper, TiN and AuAl₂, and in an earlier test by 38 in VN."}, "notes": ["The spectrum is that of independent particles, without local fields or spin–orbit coupling. The free electrons' damping isn't calculated, but taken as 0.1 eV. The transitions between bands are smeared by 0.1 eV, and their lifetimes, which would smooth peaks and dips, are left out.", "A reflectance is a flat surface's at normal incidence, and the colour is that of its mirror reflection in daylight. They and ε are means over polarisations. The film is free-standing and has that mean ε, and the sunlight is AM1.5G. The sphere is far smaller than the wavelength, and a value for a range is a mean over photon energy.", "The lowest plasmon is taken as the first energy at which ε₁ rises through zero with an ε₂ under 2, or under 5 if that zero is sharp. The strongest peak of energy loss can lie far higher. Over 8 eV ε₁ often grazes zero, so the plasmon can be many eV wide, and another zero could have counted. Its energy hasn't been tested against measurement."], "values": {"unscreened_plasma_energy_of_free_electrons_eV": 3.55, "least_unscreened_plasma_energy_over_polarisations_eV": 3.35, "polarisation_of_plasmon_and_onset": "none, as they are those of the mean ε", "lowest_plasmon_eV": 8.32, "interband_onset_eV": null, "reflectance_percent": {"450 nm": 61, "550 nm": 63, "633 nm": 67, "650 nm": 67}, "permittivity_at_633_nm": {"ε1": -11, "ε2": 28}, "interband_ε2": {"0.5 eV": 91, "0.75 eV": 80, "1 eV": 60, "1.25 eV": 47, "1.5 eV": 43, "2 eV": 27, "3 eV": 16, "5 eV": 5.6}, "plasmonic_quality_−ε1/ε2_at_633_nm": 0.39, "colour_CIELAB": {"L*": 84, "a*": 2, "b*": 3, "C*": 3}, "sunlight_absorbed_by_an_opaque_piece_percent": 33, "daylight_through_a_10_nm_film_percent": 18, "width_of_hyperbolic_range_eV": 0.0, "absorption_of_a_small_sphere_in_water_um2_per_um3": {"400 to 700 nm": 12, "700 to 1350 nm": 3.1}, "mean_interband_ε2_from_800_to_2500_nm": 63}, "structure": {"cell": {"a": 3.877, "c": 11.516}, "sites": [["W", "1a", 0, 0, 0], ["Pd", "1c", 0.5, 0.5, 0], ["Pd", "2e", 0, 0.5, 0.5], ["Pd", "2h", 0.5, 0.5, 0.332], ["Pd", "4i", 0, 0.5, 0.1643], ["Cu", "2g", 0, 0, 0.3387]], "relaxed_in": "r²SCAN", "starting_structure": "a calculated one from the Alexandria database"}, "ground_state": {"method": "r²SCAN", "program": "dft", "energy_above_hull_meV_per_atom": 54, "magnetic_order": "none"}, "notes_on_the_results": {"notes": ["The free electrons' plasma energy is 3.55 eV (3.6 across c and 3.3 along c). With the transitions between bands, the lowest plasmon lies at 8.32 eV, where the mean ε₁ rises through zero and ε₂, with the free electrons' part, is 2.0.", "The mean ε₂ of the transitions between bands is already over 1 at 0.3 eV, the lowest energy that is looked at, so no onset is given. A clear window, in which it stays under 1 just above the plasmon, is looked for only where the plasmon lies under 5 eV.", "The absorption of a small sphere of it in water has no strong, clear peak between 0.5 and 5 eV, but rises to 95 μm² per μm³ by 5 eV. The sphere's plasmon needs ε₁ near −3.5 and a small ε₂.", "From 0.72 eV to 1.43 eV, ε₁ is negative for one polarisation and positive for another, and that is the widest of several such stretches. But to count as hyperbolic it has to be larger in size than ε₂ in both, and no such range is 0.05 eV wide. Within that stretch it comes nearest at 1.28 eV, where ε is −13 + 47i across c and 8.1 + 47i along c."]}, "run_times": {"this_property": ["r²SCAN single point with independent-particle optics (12 atoms, 384 k-points, 192-point k-mesh for the optics, 213 bands, k·p interpolation between the k-points): 2.9 min on 4 vCPUs (AMD EPYC)."]}}